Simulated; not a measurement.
{"formula": "Cr3SBr7", "space_group": "P3m1", "property": "relaxed structure and formation energy", "method": {"name": "r²SCAN+U+rVV10 (U = 1 eV on Cr)", "program": "dft", "known_error": "On oxides and halides with a U in our tests, it missed measured formation enthalpies by 0.03 eV per atom and volumes by 2% on average. Its competing phases and elements may have used any of our builds. Put on one zero, their energies agreed within 0.13 meV per atom in nine of ten, but about one magnetic run in fifty ended in another state."}, "notes": ["A learned potential took the relaxation's first steps, and DFT finished it. No distortion of lower symmetry was looked for, except any that an order of spins or orbitals brings, so the crystal may be unstable against one.", "The hull is built from a list of measured and predicted phases of these elements, in the same method. Most of those were relaxed by a learned potential and then loosely by DFT, which in a few left the potential's cell as it was.", "The energies of the metals with a U, and of O₂, F₂ and Cl₂, each have a shift that is fitted to measured formation enthalpies.", "A label such as Br1 counts that element's sites, in the structure's order.", "Our list of phases has no other structure of this formula, so none was compared.", "In our tests on five chlorides and bromides, the gap in r²SCAN with a U was up to 1.5 eV too narrow.", "r²SCAN+U+rVV10 can choose the wrong magnetic order, or give one to a crystal that really has none."], "values": {"formation_energy_eV_per_atom": -0.961, "energy_above_hull_meV_per_atom": 24, "band_gap_eV": 1.69, "gap_is_direct": false, "least_direct_gap_eV": 1.78, "density_g_per_cm3": 4.54, "volume_Å3_per_atom": 24.86, "magnetic_order": "ferromagnetic", "kind_of_order_is_decided_in_this_method": true, "net_moment_μB_per_formula_unit": 9.0, "dimensions_of_bonding": 2, "is_polar": true, "nearest_neighbours_Å": {"Cr–S": 2.36, "Cr–Br": 2.51}, "neighbours": {"Cr": "1 S at 2.36 Å and 5 Br (2 at 2.51, 2 at 2.53 and 1 at 2.61 Å) [CrSBr₅ octahedron, angles 87 to 95°]", "S": "3 Cr at 2.36 Å", "Br1": "3 Cr at 2.61 Å", "Br2": "2 Cr at 2.53 Å (95° apart)", "Br3": "2 Cr at 2.51 Å (88° apart)"}, "shortest_distances_of_other_pairs_Å": {"Cr–Cr": 3.49}, "lowest_mixture_of_other_formulas": [{"formula": "CrBr3", "space_group": "R-3", "share_of_atoms": 0.727, "formation_energy_eV_per_atom": -0.996, "structure_is_from": "the Materials Project"}, {"formula": "CrSBr", "space_group": "Pmmn", "share_of_atoms": 0.273, "formation_energy_eV_per_atom": -0.956, "structure_is_from": "the Materials Project"}], "energy_above_that_mixture_meV_per_atom": 24}, "structure": {"cell": {"a": 7.228, "c": 6.043}, "sites": [["Cr", "3d", 0.1611, 0.8389, 0], ["S", "1a", 0, 0, 0.2031], ["Br", "1b", "1/3", "2/3", 0.7552], ["Br", "3d", 0.4972, 0.5028, 0.2317], ["Br", "3d", 0.8371, 0.1629, 0.7557]], "relaxed_in": "r²SCAN+U+rVV10 (U = 1 eV on Cr)", "before_relaxation": {"source": "a calculated one, made by putting other elements into a structure from the Materials Project or the Crystallography Open Database and relaxing it with the learned potential PET-OMat", "space_group": "P3m1", "cell": {"a": 7.306, "c": 6.662}, "sites": [["Cr", "3d", 0.1606, 0.8394, 0], ["S", "1a", 0, 0, 0.178], ["Br", "1b", "1/3", "2/3", 0.7756], ["Br", "3d", 0.495, 0.505, 0.2086], ["Br", "3d", 0.8389, 0.1611, 0.7782]]}}, "notes_on_the_results": {"notes": ["Through its 1 S and 5 Br, Cr shares edges with 4 Cr.", "The strongest bonds, judged by their lengths, form layers, and the shortest contact between those is Br–Br at 3.77 Å.", "The formation energy is relative to Cr's fitted energy, orthorhombic S₈ and solid Br₂.", "Occupations of the d shells' natural orbitals, out of 1 for each spin, with U = 1 eV on Cr: Cr, majority 0.99 × 3, 0.48, 0.42 and minority 0.26, 0.24, 0.08, 0.07, 0.06.", "The band gap is indirect, from K to L. Both edges of the gap belong to the majority spin. The least direct gap within one spin lies at a point near k = (0.39, 0.22, 0). Here k is in the reciprocal axes of the conventional cell."]}, "run_times": {"relaxation_and_ground_state": ["r²SCAN+U+rVV10 single point, 5 runs: from 7 s (11 atoms, 48 k-points, spin-polarised, light settings) to 24 s (11 atoms, 48 k-points, spin-polarised) on 4 vCPUs, summing to 71 s.", "r²SCAN+U+rVV10 single point, 13 runs (spin-polarised, light settings): from 5 s (22 atoms, 24 k-points) to 46 s (22 atoms, 72 k-points) on 16 vCPUs, summing to 3.5 min.", "r²SCAN+U+rVV10 relaxation, 4 runs (spin-polarised): from 7 s (11 atoms, 150 k-points, 2 steps) to 32 s (11 atoms, 48 k-points, 6 steps) on 16 vCPUs, summing to 64 s.", "r²SCAN+U+rVV10 single point with band energies, 2 runs (11 atoms, 150 k-points, spin-polarised): 26 s (bands at 46 k-points) and 40 s (bands at 56 k-points) on 16 vCPUs (Intel Xeon).", "Together these used 95 vCPU-minutes."]}}